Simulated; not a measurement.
{"material": "amorphous SiO₂/largely crystalline HfO₂ with an oxide layer of 50% Eu and 50% Lu, at 10.9×10¹⁴ cations/cm²", "family": "thinner and thicker dipole layers between amorphous silica and largely crystalline hafnia", "design": {"dopant": "Eu", "codopant": "Lu", "share": 50, "cations": 12}, "added_cations_1e14_per_cm2": {"Eu": 5.44, "Lu": 5.44}, "method": "Learned potentials made this structure. NEP89 quenched the two films, and PET-MAD relaxed them, and then, with every mass set to 25 u, melted the middle of the stack at 5000 K, held it at 3200 K for 4.5 ps, cooled it to 1400 K in 9 ps and then to 100 K, and relaxed it. r²SCAN in VASP at 420 eV (PAW, Γ point, dipole correction) then relaxed it for up to 12 steps, towards 0.12 eV/Å. Atoms tagged 0 stayed where the potentials put them, and those tagged 2 moved as one body. A threshold shift is the vacuum step of a blank, which is the same stack with a layer of HfO₂, less this stack's. The learned potential is poor for open 4f shells, so it melted Y in place of Eu, and only the DFT relaxation tells the two apart. There Eu is trivalent, with its 4f electrons held in the core, so their levels are left out of the gap. Our DFT code has no PAW file of Eu, Gd or Yb with 4f in the core, so VASP calculated these cells. The undoped ones are our DFT code's. The blank's layer has as many cations as this one. What HSE06 adds to the blank is taken from a blank with eight. No cell was tested for whether bonds still join the silica to the hafnia.", "check_against_measurements": "At this dose the method failed its check. With La, Al and Y, mean shifts from the blank were 0.37 V off, where predicting no shift gives 0.29, though the three came out in the measured order. From the stack with no layer, which wasn't the check's zero, they were 0.20 V off. The measured values were interpolated or scaled from other doses, and the other elements and quantities are unchecked at this one. No measured shift was compared for Eu. No measured shift was compared for Lu.", "limits": "There is no silicon channel, gate metal or fixed charge, and the layer was put at the interface by hand. The potentials have no explicit long-range electrostatics. PET-MAD's energies favour large dipoles more than r²SCAN's do, so it probably exaggerates differences between layers. The slab's free faces can set its gap. The melt's height is fixed by an assumed volume for each oxide, which the added thickness mostly repeats.", "note": "This is one small glass. Its step scatters from glass to glass by 0.6 to 1.2 V, depending on the layer, so only the mean of many is a prediction. A state's shares are of its weight inside VASP's PAW spheres, and another division would give other shares.", "zero_of_the_shifts": "The blank only adds HfO₂ to HfO₂, which should shift nothing, yet its vacuum step lies 0.41 ± 0.05 V from that of the stack with no layer, for an unknown cause. So the zero of these shifts is unsure by about that much, and those from the blank were mostly more negative than the measured ones.", "threshold_shift_of_all_cells_V": {"mean": -0.545, "standard_error": 0.083, "cells": 128, "mean_from_the_stack_with_no_layer": -0.135}, "r2SCAN": {"vacuum_step_hafnia_less_silica_eV": -0.868, "slab_gap_eV": 4.027, "highest_filled_state_shares": {"O": 0.87, "Si": 0.0, "Hf": 0.04, "Eu": 0.06, "Lu": 0.02}, "lowest_empty_state_shares": {"O": 0.22, "Si": 0.02, "Hf": 0.02, "Eu": 0.58, "Lu": 0.16}, "threshold_shift_V": -1.055, "largest_force_left_eV_per_angstrom": 0.549, "dopants": {"Eu": {"effective_coordination_number": 5.43, "oxygen_bond_angstrom": 2.312, "share_of_its_oxygens_on_Si": 0.48, "share_of_its_oxygens_on_Hf": 0.4}, "Lu": {"effective_coordination_number": 5.15, "oxygen_bond_angstrom": 2.188, "share_of_its_oxygens_on_Si": 0.65, "share_of_its_oxygens_on_Hf": 0.23}}, "Si_O_Si_bridges": 37, "oxygens_on_one_Si": 22, "O_O_bonds": 0}, "structure_from_the_learned_potentials": {"cell_angstrom": [10.5, 10.5, 31.0], "elements": "O O O O O O Si O Si Si Si O O O O O Si Si Si O O O O O O Si Si Si O O O Si O O O O Si O O O O Si O O O O Si Si O O Si Si O O Si O O O O O Si Si Si Si O O O Si O O O Si O O Hf O O Hf Hf Hf O O O Hf O O O O Hf O O O Hf O O Hf O O O O Hf O Hf O O Hf O O O O O O Hf Hf Hf O Hf Hf O O O Hf Hf O Hf O O O Hf O Hf O O O O O O O O Hf Hf O O Hf Eu O O O O Lu Lu Eu O Eu O O O Lu Lu O O O O Eu O Eu O O Lu O O O Eu Lu", "tags": "010001100100101110101101100111011110100001101111011100001100000110101010222211121121122122122121222111221222211122111111122211121211212121222211111111111111111111111111111111", "positions_angstrom": [[2.609, 7.785, 8.513], [9.267, 1.884, 12.763], [5.663, 5.964, 8.73], [4.306, 8.141, 6.564], [8.296, 1.01, 6.401], [6.255, 4.673, 15.813], [7.242, 8.543, 14.127], [8.242, 5.737, 7.725], [5.286, 4.387, 8.663], [8.778, 1.975, 11.241], [10.488, 8.053, 6.678], [6.395, 3.799, 7.654], [2.157, 3.038, 12.936], [2.153, 3.563, 5.944], [5.343, 3.741, 10.157], [1.188, 9.713, 9.777], [1.666, 4.477, 12.238], [8.825, 5.439, 6.238], [1.277, 8.11, 9.39], [3.838, 4.085, 8.001], [2.923, 5.452, 12.27], [0.382, 4.847, 13.192], [0.274, 1.742, 6.234], [4.949, 1.143, 10.516], [1.936, 9.161, 15.978], [6.728, 1.001, 6.731], [0.624, 3.317, 6.479], [6.171, 8.874, 18.298], [7.494, 7.18, 10.074], [7.47, 8.627, 12.455], [6.477, 1.127, 8.359], [5.779, 0.188, 9.493], [8.361, 4.57, 13.971], [6.82, 9.757, 10.303], [3.663, 4.256, 14.798], [6.797, 8.0, 7.748], [0.489, 3.279, 9.626], [1.538, 8.068, 6.16], [9.853, 0.628, 8.429], [2.889, 5.972, 6.489], [6.051, 10.086, 6.307], [1.835, 8.043, 14.778], [9.553, 0.466, 10.891], [4.785, 4.361, 5.584], [1.176, 6.663, 15.377], [1.196, 4.272, 10.67], [3.585, 2.942, 13.798], [0.245, 0.483, 9.73], [9.567, 6.902, 5.94], [1.172, 1.806, 9.837], [6.665, 8.284, 11.025], [7.819, 4.458, 15.498], [9.976, 4.324, 5.909], [4.895, 9.647, 8.629], [7.15, 6.618, 8.542], [6.222, 2.207, 5.747], [1.444, 7.416, 10.796], [9.435, 3.034, 10.183], [7.487, 4.775, 5.475], [0.604, 3.731, 8.033], [3.409, 4.463, 6.467], [5.507, 8.925, 7.31], [6.265, 3.812, 6.034], [5.548, 2.507, 11.204], [8.838, 8.283, 14.455], [0.049, 7.833, 8.33], [4.833, 2.798, 12.648], [2.859, 7.511, 6.929], [7.171, 2.179, 11.268], [9.984, 9.557, 6.329], [6.248, 7.403, 14.567], [9.77, 0.587, 6.822], [8.941, 3.576, 23.511], [1.948, 8.827, 23.518], [7.192, 10.241, 23.996], [3.692, 1.181, 25.525], [2.025, 4.684, 20.099], [3.482, 1.712, 19.077], [1.789, 3.209, 21.435], [5.443, 2.328, 25.099], [7.089, 10.055, 21.858], [10.194, 0.83, 17.787], [3.697, 8.872, 25.476], [5.46, 8.705, 21.496], [8.942, 5.43, 16.202], [1.945, 6.105, 23.708], [7.194, 6.432, 25.52], [0.29, 9.966, 21.793], [7.193, 4.991, 23.994], [1.944, 3.578, 23.513], [0.226, 4.684, 21.889], [5.446, 3.574, 23.512], [3.693, 10.24, 23.999], [9.223, 4.604, 19.966], [8.943, 8.825, 23.514], [7.398, 5.881, 19.833], [0.195, 6.432, 25.522], [5.442, 0.854, 23.71], [7.194, 1.182, 25.52], [7.366, 9.892, 17.906], [0.314, 5.958, 20.096], [3.576, 6.43, 17.093], [8.942, 2.329, 25.096], [3.695, 3.623, 25.47], [1.566, 2.129, 19.52], [1.946, 7.576, 25.1], [1.944, 0.855, 23.71], [0.193, 1.183, 25.523], [3.695, 6.43, 25.521], [5.6, 2.054, 19.493], [0.34, 7.457, 21.542], [3.588, 3.307, 17.932], [0.194, 10.242, 23.998], [3.694, 4.991, 23.994], [7.201, 0.703, 20.132], [5.606, 9.691, 19.676], [5.443, 3.372, 21.333], [3.633, 5.826, 20.207], [7.207, 4.711, 21.69], [0.772, 3.121, 16.1], [6.183, 1.608, 16.691], [5.444, 7.577, 25.096], [1.944, 2.328, 25.098], [0.193, 8.873, 25.474], [9.0, 8.457, 21.373], [3.691, 9.886, 21.883], [9.074, 7.095, 19.793], [8.943, 0.852, 23.708], [1.983, 8.759, 21.316], [5.442, 8.826, 23.511], [0.079, 0.671, 19.894], [7.109, 2.154, 21.594], [5.444, 6.103, 23.706], [3.234, 0.454, 17.526], [7.191, 8.874, 25.47], [3.806, 4.747, 21.908], [7.194, 3.625, 25.472], [8.893, 9.953, 20.056], [0.191, 3.624, 25.469], [0.193, 4.992, 23.995], [8.944, 7.577, 25.099], [8.944, 6.104, 23.708], [3.638, 2.311, 21.136], [8.892, 3.27, 21.42], [2.112, 4.798, 16.757], [3.493, 1.577, 14.696], [8.76, 2.008, 19.644], [1.751, 9.875, 19.61], [0.932, 8.635, 13.547], [5.761, 3.476, 17.65], [9.778, 6.336, 14.442], [4.884, 0.25, 15.806], [7.105, 7.474, 21.389], [9.515, 3.757, 17.881], [3.319, 7.695, 14.167], [3.928, 7.415, 21.323], [0.507, 5.306, 18.127], [4.693, 6.186, 15.262], [8.218, 0.685, 16.413], [7.445, 4.515, 18.307], [0.076, 2.087, 21.519], [5.154, 7.862, 11.34], [4.968, 8.936, 17.201], [2.855, 8.559, 17.886], [8.401, 2.935, 15.962], [1.29, 0.96, 16.332], [6.944, 10.031, 14.786], [10.022, 0.704, 14.97], [10.024, 3.067, 14.289], [6.386, 7.342, 18.75], [2.114, 7.245, 19.611], [5.344, 4.837, 19.805], [9.745, 9.991, 13.227], [3.198, 7.422, 11.965]]}, "structure_after_r2SCAN": {"cell_angstrom": [10.5, 10.5, 31.0], "elements": "O O O O O O Si O Si Si Si O O O O O Si Si Si O O O O O O Si Si Si O O O Si O O O O Si O O O O Si O O O O Si Si O O Si Si O O Si O O O O O Si Si Si Si O O O Si O O O Si O O Hf O O Hf Hf Hf O O O Hf O O O O Hf O O O Hf O O Hf O O O O Hf O Hf O O Hf O O O O O O Hf Hf Hf O Hf Hf O O O Hf Hf O Hf O O O Hf O Hf O O O O O O O O Hf Hf O O Hf Eu O O O O Lu Lu Eu O Eu O O O Lu Lu O O O O Eu O Eu O O Lu O O O Eu Lu", "tags": "010001100100101110101101100111011110100001101111011100001100000110101010222211121121122122122121222111221222211122111111122211121211212121222211111111111111111111111111111111", "positions_angstrom": [[2.609, 7.785, 8.513], [9.575, 1.927, 12.776], [5.663, 5.964, 8.73], [4.306, 8.141, 6.564], [8.296, 1.01, 6.401], [7.013, 4.685, 15.486], [8.038, 8.57, 13.836], [8.242, 5.737, 7.725], [5.286, 4.387, 8.663], [9.058, 2.049, 11.279], [10.488, 8.053, 6.678], [6.395, 3.799, 7.654], [2.754, 3.138, 12.825], [2.153, 3.563, 5.944], [5.448, 3.67, 10.099], [1.188, 9.644, 9.843], [2.296, 4.525, 11.986], [8.825, 5.439, 6.238], [1.282, 8.041, 9.415], [3.838, 4.085, 8.001], [3.511, 5.528, 11.91], [1.061, 4.949, 12.94], [0.274, 1.742, 6.234], [5.19, 1.078, 10.625], [2.745, 9.195, 15.753], [6.728, 1.001, 6.731], [0.624, 3.317, 6.479], [7.144, 8.808, 17.737], [7.61, 7.111, 10.026], [7.884, 8.579, 12.201], [6.477, 1.127, 8.359], [5.873, 0.135, 9.486], [9.114, 4.677, 13.613], [7.047, 9.728, 10.113], [4.353, 4.446, 14.629], [6.797, 8.0, 7.748], [0.76, 3.265, 9.595], [1.538, 8.068, 6.16], [9.853, 0.628, 8.429], [2.889, 5.972, 6.489], [6.051, 10.086, 6.307], [2.67, 8.03, 14.622], [9.761, 0.545, 10.873], [4.785, 4.361, 5.584], [1.908, 6.712, 15.173], [1.752, 4.161, 10.491], [4.173, 3.092, 13.726], [0.349, 0.48, 9.643], [9.567, 6.902, 5.94], [1.362, 1.735, 9.659], [6.905, 8.308, 10.924], [8.582, 4.502, 15.132], [9.976, 4.324, 5.909], [4.895, 9.647, 8.629], [7.15, 6.618, 8.542], [6.222, 2.207, 5.747], [1.511, 7.329, 10.804], [9.784, 3.138, 10.305], [7.487, 4.775, 5.475], [0.604, 3.731, 8.033], [3.409, 4.463, 6.467], [5.507, 8.925, 7.31], [6.265, 3.812, 6.034], [5.859, 2.494, 11.132], [9.671, 8.302, 13.946], [0.049, 7.833, 8.33], [5.385, 2.879, 12.626], [2.859, 7.511, 6.929], [7.47, 2.214, 11.13], [9.984, 9.557, 6.329], [7.157, 7.43, 14.487], [9.77, 0.587, 6.822], [9.829, 3.588, 22.978], [2.836, 8.839, 22.985], [8.079, 10.252, 23.463], [4.579, 1.193, 24.992], [2.895, 4.703, 19.424], [4.356, 1.661, 18.723], [2.677, 3.332, 20.888], [6.331, 2.34, 24.566], [7.969, 10.066, 21.345], [10.949, 0.938, 17.378], [4.584, 8.884, 24.943], [6.341, 8.721, 20.952], [9.677, 5.471, 15.873], [2.832, 6.117, 23.175], [8.082, 6.443, 24.987], [1.172, 10.045, 21.294], [8.081, 5.002, 23.462], [2.832, 3.589, 22.98], [1.21, 4.775, 21.386], [6.334, 3.586, 22.979], [4.58, 10.252, 23.466], [10.057, 4.655, 19.589], [9.831, 8.837, 22.981], [8.284, 5.877, 19.368], [1.082, 6.443, 24.989], [6.33, 0.865, 23.177], [8.081, 1.194, 24.988], [8.33, 9.798, 17.296], [1.154, 6.036, 19.664], [4.556, 6.302, 17.283], [9.83, 2.34, 24.563], [4.582, 3.635, 24.937], [2.417, 2.16, 18.987], [2.833, 7.588, 24.567], [2.831, 0.867, 23.177], [1.08, 1.195, 24.99], [4.583, 6.441, 24.988], [6.445, 2.03, 19.078], [1.131, 7.543, 21.124], [4.461, 3.22, 17.544], [1.081, 10.254, 23.466], [4.581, 5.002, 23.461], [8.062, 0.737, 19.668], [6.582, 9.663, 19.107], [6.276, 3.416, 20.857], [4.52, 5.829, 19.421], [8.048, 4.718, 21.231], [1.543, 3.207, 15.763], [7.102, 1.614, 16.345], [6.332, 7.589, 24.563], [2.831, 2.34, 24.565], [1.08, 8.885, 24.941], [9.814, 8.488, 20.864], [4.569, 9.851, 21.36], [9.928, 7.124, 19.339], [9.831, 0.864, 23.175], [2.784, 8.793, 20.835], [6.329, 8.837, 22.978], [0.923, 0.743, 19.467], [7.951, 2.171, 21.128], [6.332, 6.114, 23.173], [4.251, 0.398, 17.19], [8.079, 8.886, 24.938], [4.629, 4.807, 21.33], [8.081, 3.636, 24.939], [9.76, 10.001, 19.569], [1.078, 3.636, 24.936], [1.081, 5.004, 23.462], [9.832, 7.589, 24.566], [9.832, 6.116, 23.175], [4.478, 2.337, 20.704], [9.708, 3.269, 20.948], [2.91, 4.793, 16.561], [4.106, 1.727, 14.623], [9.604, 2.034, 19.231], [2.633, 9.986, 19.168], [1.959, 8.608, 13.252], [6.59, 3.452, 17.291], [10.534, 6.358, 14.18], [5.758, 0.29, 15.409], [7.962, 7.489, 20.883], [10.354, 3.689, 17.499], [4.157, 7.6, 14.106], [4.952, 7.468, 20.396], [1.196, 5.424, 17.726], [5.588, 6.337, 15.224], [9.114, 0.732, 15.98], [8.285, 4.437, 17.916], [0.96, 2.184, 21.015], [5.372, 8.048, 11.295], [5.894, 8.815, 16.66], [3.794, 8.656, 17.636], [9.197, 2.973, 15.529], [2.214, 1.054, 16.043], [7.864, 10.098, 14.415], [10.992, 0.758, 14.599], [10.804, 3.122, 13.975], [7.379, 7.284, 18.184], [2.815, 7.311, 19.245], [6.236, 4.786, 19.304], [10.664, 10.012, 12.89], [3.455, 7.539, 11.879]]}, "run_times": ["melt and quench of 2 cells with the learned potential PET-MAD, 64 runs (174 atoms): 2,977 to 5,186 s each on 4 vCPUs (AMD EPYC, Intel Xeon).", "r²SCAN relaxation in VASP, 128 runs (174 atoms): 2,202 to 7,858 s each on 16 vCPUs (AMD EPYC, Intel Xeon).", "HSE06 single point in VASP, 4 runs (174 atoms): 1,638 to 2,605 s each on 16 vCPUs (AMD EPYC, Intel Xeon)."]}